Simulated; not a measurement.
{"formula": "NbV5Sn2", "space_group": "P-4m2", "property": "Mössbauer parameters", "of": {"nucleus": "119Sn"}, "method": {"name": "r²SCAN", "program": "dft", "known_error": "In our tests its isomer shifts missed 27 measured ones by 0.12 mm/s on average, and its splittings were typically a quarter off, and too large for tin(II)."}, "notes": ["The parameters are for atoms at rest. Velocities are for the γ ray of 23.87 keV. The splitting has the sign of eQVzz, for the excited level's tabulated quadrupole moment Q of −132 mb (Stone, IAEA, INDC(NDS)-0833, 2021).", "The hyperfine field rests on the calculated magnetic order, leaves out its orbital and dipolar parts, and isn't given as a value. At Sb in Pd₂MnSb it was 15% too large (Phys. Rev. C 13, OSTI 7362589).", "The isomer shift is against CaSnO₃ or SnO₂, from the density at the nucleus by a straight line that is fitted to the measured shifts of 27 sites. How well it ranks similar crystals hasn't been tested.", "Spin–orbit coupling is left out, which can move the gradients at and beside Sn. In our tests it moved some heavy elements' by next to nothing, and Bi's in Bi₂Se₃ by over half.", "The gradients are those of the magnetic state, whose order, uneven filling of the orbitals or slight distortion can give a site a gradient or an asymmetry that the structure's symmetry forbids.", "Where the asymmetry is near 1, the signs and Vzz's axis say little.", "A range runs over a site's atoms, which the magnetic state makes differ.", "The remaining notes are on the crystal's structure and ground state.", "r²SCAN can give a metal moments that are too large, or that the real one lacks, and can choose the wrong order."], "caution": "The crystal's structure or ground state is in some doubt; see the notes after the results.", "structure": {"cell": {"a": 5.049, "c": 5.081}, "sites": [["Nb", "1a", 0, 0, 0], ["V", "1d", 0, 0, 0.5], ["V", "4k", 0.2478, 0.5, 0.2374], ["Sn", "2g", 0, 0.5, 0.7344]], "relaxed_in": "r²SCAN", "starting_structure": "a calculated one from the Open Quantum Materials Database"}, "values": {"sites": {"Sn": {"isomer_shift_mm_per_s": 1.43, "quadrupole_splitting_mm_per_s": {"from": 0.25, "to": 0.32}, "Vzz_1e21_V_per_m2": {"from": -3.88, "to": -2.65}, "asymmetry": {"from": 0.15, "to": 0.89}, "Vzz_axis": "at right angles to c", "contact_hyperfine_field_T": null}}}, "ground_state": {"method": "r²SCAN", "program": "dft", "energy_above_hull_meV_per_atom": 37, "magnetic_order": "antiferromagnetic", "kind_of_order_is_decided_in_this_method": false}, "notes_on_the_results": {"notes": ["At Sn the calculation gives a contact hyperfine field of zero.", "By Löwdin's projections, Sn's valence shell holds 1.30 s and 3.33 p electrons, of which the p orbital along the axis of Vzz holds 1.11 electrons, and the two across it 1.11 each on average. These counts move charge from anions to cations, so they compare only between sites with like neighbours, and to about 0.03 electron. In our tests an imbalance of under 0.2 electron followed the gradient poorly. In a few test crystals an s electron was worth about +3.6 mm/s of shift, and a p electron −0.4.", "The remaining notes are on the crystal's structure and ground state.", "The magnetic order is undecided, since the lowest states are too close to rank with confidence.", "In its magnetic order, a distortion strains the crystal by up to 0.4% and shifts atoms by up to 0.06 Å, which is averaged out in the structure that is given."]}, "run_times": {"this_property": ["r²SCAN single point with electric field gradients, 2 runs (16 atoms, spin-polarised): 3.5 min (350 k-points) and 5.8 min (756 k-points) on 16 vCPUs.", "r²SCAN single point (16 atoms, 350 k-points, spin-polarised): 3.1 min on 16 vCPUs (AMD EPYC).", "Together these used 3.3 vCPU-hours."]}}